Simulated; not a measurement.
{"formula": "KFe2S2", "space_group": "I4/mmm", "property": "band gap", "method": {"name": "HSE06, without phonons or spin–orbit coupling", "program": "dft", "known_error": "In our tests on 44 magnetic insulators of 3d metals, HSE06 missed the measured gap, mostly an edge of absorption, by 0.7 eV on average, and was usually too wide."}, "notes": ["Whether the gap is direct is judged in the zone of the magnetic cell, which is 4 times as large as the crystal's primitive cell and folds its bands.", "HSE06 can open a false gap in a magnetic chalcogenide, pnictide or intermetallic compound of V, Cr, Fe, Co or Ni that is really a metal, or make a real gap far too wide: in one of our tests three times the measured one.", "The remaining notes are on the crystal's structure and ground state.", "In square sheets of Fe in tetrahedra, r²SCAN gives moments that are too large, and often a gap. Real crystals with such sheets are mostly metals, with smaller moments or, as in FeSe and LiFeAs, no magnetic order.", "r²SCAN can choose the wrong magnetic order, or give one to a crystal that really has none.", "r²SCAN puts the magnetic metals Cr, Fe and Co too low in energy beside many of their compounds, so this crystal's energy above the hull may be too high."], "caution": "The crystal's structure or ground state is in some doubt; see the notes after the results.", "structure": {"cell": {"a": 3.773, "c": 13.571}, "sites": [["K", "2a", 0, 0, 0], ["Fe", "4d", 0, 0.5, 0.25], ["S", "4e", 0, 0, 0.3551]], "relaxed_in": "r²SCAN", "starting_structure": "a calculated one from the Materials Project"}, "values": {"band_gap_eV": 1.44, "gap_type": "indirect", "least_direct_gap_eV": 1.51}, "ground_state": {"method": "r²SCAN", "program": "dft", "energy_above_hull_meV_per_atom": 30, "band_gap_eV": 0.2, "magnetic_order": "antiferromagnetic", "kind_of_order_is_decided_in_this_method": false}, "notes_on_the_results": {"notes": ["The remaining notes are on the crystal's structure and ground state.", "The magnetic order is undecided, since the states that were compared may fill their orbitals differently.", "In its magnetic order, a distortion shifts atoms by up to 0.10 Å, which is averaged out in the structure that is given."]}, "run_times": {"this_property": ["HSE06 single point with band energies (20 atoms, 24 k-points, bands at 7 k-points, spin-polarised): 85 s on 16 vCPUs (Intel Xeon)."]}}